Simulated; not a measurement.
{"material": "amorphous Ge₃₉As₂₉Te₃₂", "family": "selector and phase-change alloys", "design": {"base": "Ge", "second": "Te", "second_percent": 32, "third": "As", "third_percent": 29, "fourth": null, "fourth_percent": 0}, "nominal_atomic_percent": {"As": 29.0, "Ge": 39.0, "Te": 32.0}, "method": "A learned potential (a NEP) cooled 6 melts of about 100 atoms (starting temperature 1200 K) at 0.7 K/ps, under 0.3 GPa, and another, PET-MAD, annealed them. r²SCAN+rVV10 then relaxed each glass's atoms and volume at 0 K. The melts were cooled under a load, which was chosen to bring six trial glasses near their measured densities. So fast a quench leaves more disorder than a real glass has, and the composition may really crystallise or unmix. The cells were relaxed in r²SCAN+rVV10 at one k-point, without spin, first by VASP and then more tightly by our DFT code, which moved a cell's atoms by up to 0.71 Å. The density, the neighbours, the spectrum and HSE06's levels are our DFT code's, of the cells as it left them. The moduli, the formation energy and any dielectric constant are VASP's, of the cells as VASP had left them. A cell counts as relaxed if no force is over 0.15 eV/Å. A learned potential proposes how the ions follow a strain or a field, and directions in which it slides are pinned. That can leave one cell's modulus a fifth too high. The moduli are Voigt's averages, an upper bound. Neighbours are counted within 0.4 Å of the sum of their covalent radii but not across four-membered rings, and their means are over the atoms. The mean bond length averages each kind of bond's median. The formation energy is from the elements' crystals and molecules, whose runs had their own cutoff and k-meshes, with no correction. The electrons' responses are plain r²SCAN's. The spectrum is our DFT code's, of independent electrons on a 2×2×2 mesh, with the empty bands raised by HSE06's shift. Tauc's line is fitted where α is 100,000 to 400,000 per cm. The index is at 1550 nm, from that spectrum alone. The index leaves out the defects' absorption, below the Tauc gap or under 0.25 eV in r²SCAN. A nearly gapless cell's index can be a fifth from the others'. In plain r²SCAN the mean gap of the cells is 0.45 eV at Γ, but 0.29 eV on the spectrum's mesh, so a gap at Γ can overstate a cell's band gap.", "check_against_measurements": {"summary": "Against measurements on chalcogenide films and glasses, this method's mean error, and its root-mean-square error in a change, were: density 3% low and 4% (32 cases, and 1 with no value); Young's modulus 14% low and 20% (32 cases); index 7% high and 11% (18 cases); dielectric constant κ 4% high and 24% (8 cases, and 2 with no value); Tauc gap 22% low and 29% (27 cases). Over amorphous materials of all sorts, they were 1% high and 2% for 50 bond lengths, and 1% high and 13% for 53 coordination numbers. Between like materials the Tauc gap did no better than predicting no change. There were too few cases to judge dielectric constant κ. No formation energy or thermal conductivity was compared. The check didn't have our DFT code's relaxation, spectra and levels, so the errors with those are untested.", "properties": {"density": {"bar": "met", "least_change_taken_as_resolved": "10%"}, "Young's modulus": {"bar": "missed, with an error in a change of 20%, against a bar of 13% and 44% for predicting no change", "least_change_taken_as_resolved": "22%"}, "refractive index": {"bar": "missed, with an error in a change of 11%, against a bar of 3.5% and 22% for predicting no change", "least_change_taken_as_resolved": "13%"}, "mean bond length": {"bar": "missed, with an error in a change of 2.7% among films, against a bar of 2% and 22% for predicting no change", "least_change_taken_as_resolved": "4%"}, "mean coordination number": {"bar": "missed, with an error in a change of 13% (15% among films), against a bar of 10% and 69% for predicting no change", "least_change_taken_as_resolved": "17%"}}, "failed": {"Tauc gap, between like materials": "an error in a change of 29%, against a bar of 9% and 24% for predicting no change"}}, "density_g_per_cm3": {"mean": 5.297, "standard_error": 0.03, "cells": 6}, "youngs_modulus_gpa": null, "refractive_index": {"mean": 4.697, "standard_error": 0.075, "cells": 6}, "tauc_gap_ev": {"mean": 0.448, "standard_error": 0.061, "cells": 6}, "mean_coordination": {"mean": 3.107, "standard_error": 0.013, "cells": 6}, "mean_bond_length_angstrom": {"mean": 2.58, "standard_error": 0.004, "cells": 6}, "formation_energy_ev_per_atom": {"mean": 0.088, "standard_error": 0.002, "cells": 6}, "reuss_lower_bound_on_youngs_modulus_gpa": null, "neighbours": {"As": {"As": {"number": 1.264, "median_distance_angstrom": 2.483}, "Ge": {"number": 1.603, "median_distance_angstrom": 2.493}, "Te": {"number": 0.218, "median_distance_angstrom": 2.643}}, "Ge": {"As": {"number": 1.192, "median_distance_angstrom": 2.493}, "Ge": {"number": 0.863, "median_distance_angstrom": 2.521}, "Te": {"number": 1.709, "median_distance_angstrom": 2.671}}, "Te": {"As": {"number": 0.198, "median_distance_angstrom": 2.643}, "Ge": {"number": 2.083, "median_distance_angstrom": 2.671}, "Te": {"number": 0.042, "median_distance_angstrom": 2.997}}}, "spectrum": {"note": "Near and below the gap it includes the defect states that so fast a quench leaves. There one cell's transition can dominate, and so coarse a mesh can exaggerate it. Points that those lowest transitions dominate are left out.", "photon_energy_ev": [0.9, 1.4, 1.9, 2.4, 2.9, 3.4], "epsilon_2": [8.002, 11.235, 13.458, 14.749, 16.037, 16.19]}, "each_cells_hse06_gap_between_levels_at_gamma_ev": [0.7, 0.624, 0.656, 0.646, 0.61, 0.79], "hse06_shift_of_the_spectrum_ev": 0.272, "each_cells_refractive_index": [4.887, 4.566, 4.634, 4.731, 4.956, 4.46], "notes_on_the_results": {"why_null": "Values of youngs_modulus_gpa and reuss_lower_bound_on_youngs_modulus_gpa that aren't known to be sound are left out.", "remarks": ["Cell 1 gave no response to a field. As VASP had left it, its Born charges missed their sum rule by over 0.1 e an atom, as a stalled run's can, and it is left out.", "Cell 2 gave no response to a field. As VASP had left it, its gap in r²SCAN is under 0.25 eV on the spectrum's finer mesh, which is too narrow for a finite field, and its response is left out.", "Cell 3 gave no response to a field. The electrons didn't reach self-consistency.", "HSE06's highest filled and lowest empty levels at Γ may be a defect's.", "HSE06's shift is how much further apart it puts the six levels on each side of the gap, on average, than r²SCAN does.", "Tauc's line is fitted to the cells' mean r²SCAN spectrum of independent electrons, raised by HSE06's shift, where α is 100,000 to 400,000 cm⁻¹.", "The cells that have a spectrum have a mean density of 5.297 g/cm³.", "These cells' mean spectrum absorbs at the index's wavelength (α is about 60,000 cm⁻¹), so that figure is the real part."]}, "run_times": ["melt and quench on a learned NEP in LAMMPS, and an anneal on PET-MAD-S 1.6, 6 runs (97 to 103 atoms): 856 to 1,201 s each on 4 vCPUs (AMD EPYC).", "r²SCAN+rVV10 relaxation in our DFT code, 6 runs (97 to 103 atoms): 46 to 131 s each on 8 vCPUs (AMD EPYC).", "r²SCAN optical spectrum and HSE06 levels in our DFT code, 6 runs (97 to 103 atoms): 81 to 145 s each on 16 vCPUs (AMD EPYC)."]}